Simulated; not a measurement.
{"formula": "SrBi6O4(PO4)4", "space_group": "P-1", "property": "pair of antisites", "of": {"defect": "Bi and Sr on each other's sites", "charge": 0}, "method": {"name": "r²SCAN supercell, relaxed in a fixed cell", "program": "dft", "known_error": "It wasn't checked against measurement; in our tests larger cells changed it by up to 0.52 eV, and may change it by more where the two atoms aren't neighbours or leave their sites."}, "notes": ["Two nearby atoms of unlike elements, from among Bi and Sr, were exchanged in a supercell of 93 atoms that repeats every 10.1 Å, and all atoms were relaxed in the fixed cell.", "Only the neutral defect was calculated, though in a crystal with a gap a charged one may cost less.", "An element's sites are numbered in the order in which the structure lists them.", "The values leave out spin–orbit coupling.", "The remaining notes are on the crystal's structure and ground state.", "With spin–orbit coupling a gap in r²SCAN is usually too narrow, so it needn't be nearer the real one than the gap without."], "structure": {"cell": {"a": 6.979, "b": 7.625, "c": 9.215, "alpha": 107.25, "beta": 93.22, "gamma": 112.18}, "sites": [["Sr", "1a", 0, 0, 0], ["Bi", "2i", 0.1941, 0.6954, 0.6731], ["Bi", "2i", 0.3322, 0.1262, 0.5102], ["Bi", "2i", 0.4352, 0.7892, 0.0837], ["P", "2i", 0.0475, 0.2684, 0.7581], ["P", "2i", 0.3456, 0.3982, 0.2576], ["O", "2i", 0.0477, 0.7891, 0.4142], ["O", "2i", 0.1228, 0.8269, 0.1556], ["O", "2i", 0.1288, 0.261, 0.2782], ["O", "2i", 0.1493, 0.5005, 0.8333], ["O", "2i", 0.2123, 0.1779, 0.76], ["O", "2i", 0.3226, 0.9057, 0.9011], ["O", "2i", 0.353, 0.3261, 0.0844], ["O", "2i", 0.3737, 0.6196, 0.314], ["O", "2i", 0.4449, 0.9702, 0.6343], ["O", "2i", 0.4805, 0.6218, 0.6457]], "relaxed_in": "r²SCAN", "starting_structure": "a measured one from the Crystallography Open Database"}, "values": {"energy_to_exchange_two_nearby_atoms_eV": 0.26}, "ground_state": {"method": "r²SCAN", "program": "dft", "energy_above_hull_meV_per_atom": 0, "magnetic_order": "none"}, "notes_on_the_results": {"notes": ["The cheapest pair is Bi3–Sr (4.07 Å), whose exchange takes 0.26 eV.", "The mean distance to the atoms that were nearest to each site goes from 2.35 to 2.60 Å with Sr on Bi3's site (4 O, which end at 2.49 to 2.75 Å) and from 2.62 to 2.56 Å with Bi on Sr's site (8 O, which end at 2.25 to 3.13 Å). Those atoms are each site's nearest before the swap, and needn't be so afterwards. The distances that shorten by 0.4 Å or more, to under 3.6 Å, are 1 Bi–O from 2.74 to 2.25 Å and 1 O–Sr from 3.36 to 2.96 Å.", "The crystal's gap in r²SCAN is 4.15 eV, and the swap leaves no level deep in it, and no free electrons or holes.", "A learned potential (PET-OMat) gave DFT its first guesses, and found no other low minimum by pushing the atoms around this pair, leaving aside any in which it goes back. Also relaxed: Bi3–Sr (3.87 Å), 0.01 eV higher; Bi2–Sr (5.36 Å), 0.31 eV higher; Bi2–Sr (4.78 Å), 0.39 eV higher; Bi1–Sr (3.87 Å), 0.47 eV higher.", "The remaining notes are on the crystal's structure and ground state.", "Without spin–orbit coupling, a wide gap in r²SCAN of an oxide of Bi is typically within about 10% of the measured edge of absorption."]}, "run_times": {"this_property": ["The learned potential PET-OMat, relaxations of a supercell with an antisite pair (93 atoms, 5 defect positions): 1.9 min on 16 vCPUs (AMD EPYC).", "r²SCAN relaxation in a fixed cell, 6 runs (93 atoms, 8 k-points): from 70 s (7 steps) to 2.0 min (8 steps) on 16 vCPUs (Intel Xeon), summing to 9.1 min.", "r²SCAN single point, 14 runs: from 11 s (31 atoms, 36 k-points) to 1.7 min (93 atoms, 8 k-points, spin-polarised) on 16 vCPUs, summing to 16 min.", "Together these used 7.2 vCPU-hours.", "Its runs, timed or not, include those on the perfect crystal."]}}